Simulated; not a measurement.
{"formula": "Sc4Ga3Sn", "space_group": "Pmm2", "property": "relaxed structure and formation energy", "method": {"name": "r²SCAN", "program": "dft", "known_error": "On alloys and other crystals with few anions or none in our tests, it missed measured formation enthalpies by 0.05 eV per atom and volumes by 1.5% on average. Its competing phases and elements may have used any of our builds. Put on one zero, their energies agreed within 0.13 meV per atom in nine of ten, but about one magnetic run in fifty ended in another state."}, "notes": ["A learned potential took the relaxation's first steps, and DFT finished it. No distortion of lower symmetry was looked for, except any that an order of spins or orbitals brings, so the crystal may be unstable against one.", "The values with spin–orbit coupling rest on a further run, with no atom moved. All the others leave it out.", "The hull is built from a list of measured and predicted phases of these elements, in the same method. Most of those were relaxed by a learned potential and then loosely by DFT, which in a few left the potential's cell as it was.", "In our tests the cohesive energies of 22 transition metals missed by 0.4 eV per atom on average, and a compound carries its elements' errors in proportion.", "The states at the Fermi level are averaged over about 0.1 eV.", "A label such as Sc1 counts that element's sites, in the structure's order.", "The formation energy is relative to hcp Sc (ferromagnetic in r²SCAN, unlike the real metal; the moments lower that metal by about 40 meV per Sc atom), α-Ga and grey Sn.", "Our list of phases has no other structure of this formula, so none was compared.", "r²SCAN puts grey tin, the reference for Sn, about 0.1 eV per atom too far below white tin, the metal (against the real difference in Mehl et al., arXiv:2010.07168). So a metal's formation energy can be about 0.1 eV too high for each Sn atom, as our fit to measured intermetallics also finds, with a wide scatter. That changes its energy above the hull only where elemental Sn is a competing phase."], "values": {"formation_energy_eV_per_atom": -0.67, "energy_above_hull_meV_per_atom": 27, "cohesive_energy_eV_per_atom": 4.16, "band_gap_eV": 0.0, "states_at_fermi_level_per_eV_per_atom": 0.79, "unenhanced_sommerfeld_coefficient_mJ_per_K2_per_mol_of_atoms": 1.85, "density_g_per_cm3": 5.04, "volume_Å3_per_atom": 20.91, "magnetic_order": "none", "formation_energy_with_spin_orbit_eV_per_atom": -0.671, "band_gap_with_spin_orbit_eV": 0.0, "states_at_fermi_level_with_spin_orbit_per_eV_per_atom": 0.79, "dimensions_of_bonding": 3, "is_polar": true, "nearest_neighbours_Å": {"Ga–Ga": 2.56, "Ga–Sn": 2.7, "Sc–Ga": 2.8}, "neighbours": {"Sc1": "3 Ga (1 at 2.86 and 2 at 3.21 Å), 4 Sn at 2.91 Å and 6 Sc (2 at 3.56 and 4 at 3.69 Å)", "Sc2": "7 Ga (1 at 2.80, 4 at 2.90 and 2 at 3.02 Å) and 6 Sc (2 at 3.35 and 4 at 3.66 Å)", "Sc3": "5 Ga (1 at 2.85 and 4 at 2.89 Å), 2 Sn at 3.13 Å and 6 Sc (2 at 3.56 and 4 at 3.66 Å)", "Sc4": "6 Ga (4 at 2.89 and 2 at 2.98 Å), 1 Sn at 2.97 Å and 6 Sc (2 at 3.35 and 4 at 3.69 Å)", "Ga1 and Ga3": "2 Ga at 2.56 Å (100° apart) and 7 Sc at 2.85 to 3.02 Å", "Ga2": "2 Sn at 2.70 Å and 7 Sc (1 at 2.80, 4 at 2.89 and 2 at 3.21 Å)", "Sn": "2 Ga at 2.70 Å and 7 Sc (4 at 2.91, 1 at 2.97 and 2 at 3.13 Å)"}, "shortest_distances_of_other_pairs_Å": {"Sn–Sn": 3.93}, "lowest_mixture_of_other_formulas": [{"formula": "ScGa", "space_group": "Cmcm", "share_of_atoms": 0.333, "formation_energy_eV_per_atom": -0.683, "structure_is_from": "the Materials Project"}, {"formula": "Sc3Ga5", "space_group": "Pnma", "share_of_atoms": 0.333, "formation_energy_eV_per_atom": -0.655, "structure_is_from": "the Materials Project"}, {"formula": "Sc5Sn3", "space_group": "P6_3/mcm", "share_of_atoms": 0.333, "formation_energy_eV_per_atom": -0.753, "structure_is_from": "the Materials Project"}], "energy_above_that_mixture_meV_per_atom": 27}, "structure": {"cell": {"a": 3.927, "b": 4.121, "c": 10.338}, "sites": [["Sc", "1a", 0, 0, 0], ["Sc", "1b", 0, 0.5, 0.4906], ["Sc", "1c", 0.5, 0, 0.7125], ["Sc", "1d", 0.5, 0.5, 0.2279], ["Ga", "1a", 0, 0, 0.2771], ["Ga", "1b", 0, 0.5, 0.7613], ["Ga", "1c", 0.5, 0, 0.4365], ["Sn", "1d", 0.5, 0.5, 0.9406]], "relaxed_in": "r²SCAN", "before_relaxation": {"source": "a calculated one from the Alexandria database", "space_group": "Pmm2", "cell": {"a": 3.942, "b": 4.137, "c": 10.382}, "sites": [["Sc", "1a", 0, 0, 0], ["Sc", "1b", 0, 0.5, 0.4903], ["Sc", "1c", 0.5, 0, 0.7127], ["Sc", "1d", 0.5, 0.5, 0.2275], ["Ga", "1a", 0, 0, 0.2753], ["Ga", "1b", 0, 0.5, 0.7604], ["Ga", "1c", 0.5, 0, 0.4381], ["Sn", "1d", 0.5, 0.5, 0.9411]]}}, "notes_on_the_results": {"notes": ["No lower state came from starting with parallel or opposed spins."]}, "run_times": {"relaxation_and_ground_state": ["The learned potential PET-MAD, first guess at the structure, which DFT may not use (8 atoms): 13 s on 4 vCPUs (AMD EPYC).", "r²SCAN single point, 13 runs (8 atoms): from 14 s (196 k-points, light settings) to 73 s (196 k-points, spin-polarised, light settings) on 4 vCPUs, summing to 11 min.", "r²SCAN relaxation (8 atoms, 240 k-points, 5 steps): 17 s on 16 vCPUs (Intel Xeon).", "r²SCAN single point with band energies (8 atoms, 288 k-points, bands at 249 k-points): 14 s on 16 vCPUs (Intel Xeon).", "r²SCAN single point with density of states (8 atoms, 120 k-points, 960-point k-mesh for the density of states): 22 s on 4 vCPUs (AMD EPYC).", "r²SCAN+SOC single point with density of states (8 atoms, 120 k-points, 960-point k-mesh for the density of states): 34 s on 16 vCPUs (Intel Xeon).", "Together these used 63 vCPU-minutes."]}}